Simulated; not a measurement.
{"subject": "Segregation of Ru to the coincidence interface of Mo(110) with N-terminated TiN(111)", "series": ["Guests at the coincidence interface of Mo(110) with N-terminated TiN(111), in which the guest changes", "Ru at the interfaces of Mo (bcc), in which the other material or the faces that meet changes"], "method": "Plane-wave PAW r²SCAN, at a cutoff of 510 eV, with no spin–orbit coupling, zero-point energy or entropy. The periodic cell has 174 sites and one guest for every 0.98 nm² of the interface, 7.7 Å from its images. Its size is fixed, and its second interface, whose atoms are held, is 12.5 Å away across the Mo. The learned potential PET-MAD proposed forms at the interface from 42 starts. r²SCAN relaxed 8 of those forms, mostly the likeliest to be lowest. The perfect crystal, in a cell of 128 sites, was searched likewise. The starts had the guest both on sites and in holes, and an atom that it replaces goes to the perfect crystal. A guest beside a vacancy wasn't tried, and a large one may lie lower there. Nor was it tried on the sites of the TiN or inside that, where it may lie lower. Relaxations ran to 0.015 eV/Å, looser than the program's default, on 4 k-points with a Gaussian smearing of 0.25 eV. Each energy is a single point on 27 k-points, at a smearing of 0.15 eV, with a search for lower electronic states, extrapolated to no smearing. In those the program solves a few k-points and interpolates to the rest, which isn't its default, and the search's trials take a coarser mesh. The other cells' meshes are about as dense. The other methods are such single points on r²SCAN's lowest structures, scaled to their own volume of Mo: PBEsol (480 eV, lengths × 0.9932) and RPBE (480 eV, lengths × 1.008). Neighbours are an element's atoms up to 1.25 times as far as its nearest. A segregation energy is a form's energy less that of the guest's lowest form in the perfect crystal, so a negative one means that the interface binds it. Whether the guest would dissolve or precipitate isn't tested.", "known_errors": "In our tests on 6 cases at interfaces, twice the area moved the lowest segregation energy by 0.04 eV on average (8% of the mean size, and at most 0.11 eV), and the change in the work of separation by 0.07 eV on average (8% of the mean size, and at most 0.18 eV). Harder searches on other potentials found a form over 0.05 eV lower, in the bulk or at the interface, in none of 20 random cases, and on the faces in 4 of 20. None of those tests had a compound wire or SiO2. ", "lab_check": "Too few measurements could be compared to pass or fail our segregation energies at interfaces. Against the only one, a loosely measured enthalpy at Al's interface with Al₂O₃, r²SCAN bound the guest too weakly, by 57% of the measured size.", "clean_interface": {"method": "r²SCAN", "surface_cells_of_wire_and_partner": [14, 13], "angle_between_their_shortest_lattice_vectors_deg": 0.8, "wire_strain_percent": 0, "partner_principal_strains_percent": [0.2, -2.7], "wire_thickness_A": 12.5, "partner_thickness_A": 8.9, "wire_atoms_in_a_full_layer": 14, "wire_atoms_added_at_the_interface": -1, "wires_outer_layers": [{"atoms": 13, "spacing_from_the_partners_first_layer_A": 1.27}], "pairs_across_the_interface": {"Mo-N": {"shortest_A": 2.07, "within_2.7_A": {"pairs_per_nm2": 39.7, "mean_A": 2.13}}, "Mo-Ti": {"shortest_A": 2.92, "within_3.77_A": {"pairs_per_nm2": 39.7, "mean_A": 3.05}}}, "work_of_separation_J_m2": 5.24, "parted_face": "The faces keep the interface's own arrangement or number of atoms, so they aren't both perfect.", "work_of_adhesion_against_a_perfect_face_J_m2": 4.75, "work_of_parting_one_layer_within_the_wire_J_m2": 5.84, "found_by": "learned potentials' searches over translations and the number of the wire's atoms, with the lowest forms relaxed in r²SCAN. The orientation and termination were chosen, and the interface was kept sharp."}, "in_the_perfect_crystal": [{"form": "in place of Mo", "r²SCAN": {"site_without_the_guest": {"neighbours": "14 Mo at a mean 2.91 Å", "Voronoi_volume_A3": 15.6}, "guest_to_neighbours_A": {"Mo": [2.74, 2.74, 2.74, 2.74, 2.74, 2.74, 2.74, 2.74, 3.12, 3.12, 3.12, 3.12, 3.12, 3.12]}, "guest_Voronoi_volume_A3": 15.7, "largest_move_of_the_host_A": 0.03, "guest_Bader_charge_e": -0.86}}], "at_the_interface": [{"form": "in place of Mo, 3.0 Å from the plane", "such_places_per_nm2": 1.02, "r²SCAN": {"site_without_the_guest": {"neighbours": "13 Mo at a mean 2.89 Å and 3 N at a mean 4.22 Å", "Voronoi_volume_A3": 15.9}, "guest_to_neighbours_A": {"Mo": [2.67, 2.72, 2.73, 2.73, 2.78, 2.79, 2.79, 2.86, 2.88, 3.04, 3.09, 3.13, 3.15], "N": [3.57]}, "guest_Voronoi_volume_A3": 15.8, "largest_move_of_the_host_A": 0.06, "guest_Bader_charge_e": -0.83, "segregation_energy_eV": -0.61}}, {"form": "in place of Mo, 3.0 Å from the plane", "such_places_per_nm2": 1.02, "r²SCAN": {"site_without_the_guest": {"neighbours": "13 Mo at a mean 2.89 Å and 2 N at a mean 4.06 Å", "Voronoi_volume_A3": 16.0}, "guest_to_neighbours_A": {"Mo": [2.68, 2.7, 2.74, 2.74, 2.76, 2.79, 2.79, 2.84, 2.93, 3.04, 3.12, 3.13, 3.15], "N": [3.58, 4.45]}, "guest_Voronoi_volume_A3": 15.9, "largest_move_of_the_host_A": 0.08, "guest_Bader_charge_e": -0.83, "segregation_energy_eV": -0.59}}, {"form": "in place of Mo, 2.9 Å from the plane", "such_places_per_nm2": 1.02, "r²SCAN": {"site_without_the_guest": {"neighbours": "13 Mo at a mean 2.89 Å and 3 N at a mean 4.17 Å", "Voronoi_volume_A3": 15.9}, "guest_to_neighbours_A": {"Mo": [2.66, 2.71, 2.74, 2.74, 2.78, 2.78, 2.81, 2.82, 2.93, 3.03, 3.06, 3.11, 3.18], "N": [3.57]}, "guest_Voronoi_volume_A3": 15.8, "largest_move_of_the_host_A": 0.08, "guest_Bader_charge_e": -0.84, "segregation_energy_eV": -0.55}}, {"form": "in place of Mo, 3.0 Å from the plane", "such_places_per_nm2": 1.02, "r²SCAN": {"site_without_the_guest": {"neighbours": "13 Mo at a mean 2.90 Å and 3 N at a mean 4.18 Å", "Voronoi_volume_A3": 16.2}, "guest_to_neighbours_A": {"Mo": [2.69, 2.7, 2.73, 2.75, 2.76, 2.79, 2.79, 2.8, 3.01, 3.05, 3.1, 3.18, 3.18], "N": [3.58, 4.39]}, "guest_Voronoi_volume_A3": 16.0, "largest_move_of_the_host_A": 0.1, "guest_Bader_charge_e": -0.82, "segregation_energy_eV": -0.53}}, {"form": "in place of Mo, 3.0 Å from the plane", "such_places_per_nm2": 1.02, "r²SCAN": {"site_without_the_guest": {"neighbours": "13 Mo at a mean 2.92 Å and 3 N at a mean 4.09 Å", "Voronoi_volume_A3": 16.3}, "guest_to_neighbours_A": {"Mo": [2.68, 2.69, 2.73, 2.74, 2.77, 2.78, 2.78, 2.8, 3.08, 3.09, 3.13, 3.2, 3.24], "N": [3.59, 4.32, 4.41]}, "guest_Voronoi_volume_A3": 16.2, "largest_move_of_the_host_A": 0.12, "guest_Bader_charge_e": -0.82, "segregation_energy_eV": -0.42}}, {"form": "in place of Mo, 3.0 Å from the plane", "such_places_per_nm2": 1.02, "r²SCAN": {"site_without_the_guest": {"neighbours": "13 Mo at a mean 2.91 Å", "Voronoi_volume_A3": 16.1}, "guest_to_neighbours_A": {"Mo": [2.61, 2.68, 2.69, 2.71, 2.71, 2.74, 2.8, 3.07, 3.07, 3.08, 3.11, 3.14, 3.21]}, "guest_Voronoi_volume_A3": 15.9, "largest_move_of_the_host_A": 0.07, "guest_Bader_charge_e": -0.85, "segregation_energy_eV": -0.38}}, {"form": "in place of Mo, 3.0 Å from the plane (the roomiest site)", "such_places_per_nm2": 1.02, "r²SCAN": {"site_without_the_guest": {"neighbours": "12 Mo at a mean 2.89 Å and 3 N at a mean 4.04 Å", "Voronoi_volume_A3": 16.3}, "guest_to_neighbours_A": {"Mo": [2.68, 2.68, 2.69, 2.7, 2.72, 2.73, 2.77, 2.93, 3.08, 3.11, 3.19, 3.21]}, "guest_Voronoi_volume_A3": 16.2, "largest_move_of_the_host_A": 0.08, "guest_Bader_charge_e": -0.83, "segregation_energy_eV": -0.34}}, {"form": "in place of Mo, 0.6 Å from the plane (the tightest site)", "such_places_per_nm2": 1.02, "r²SCAN": {"site_without_the_guest": {"neighbours": "3 N at a mean 2.13 Å and 10 Mo at a mean 2.96 Å", "Voronoi_volume_A3": 13.3}, "guest_to_neighbours_A": {"N": [2.09, 2.16, 2.19], "Mo": [2.73, 2.74, 2.86, 2.92, 2.93, 2.97, 2.98, 2.99, 3.0, 3.39]}, "guest_Voronoi_volume_A3": 13.2, "largest_move_of_the_host_A": 0.04, "guest_Bader_charge_e": -0.02, "segregation_energy_eV": 0.49}}], "lowest_form": {"segregation_energy_eV": {"r²SCAN": -0.61, "PBEsol": -0.58, "RPBE": -0.57}, "agreement": "The methods agree on the sign. In r²SCAN, PBEsol and RPBE the interface binds the guest. They span 0.04 eV, or 7% of the largest."}, "cohesion": {"method": "The cell is parted between its two materials by 13 Å of vacuum, with a dipole correction, and relaxed. The change in the work of separation is the guest's energy on the faces less that in its lowest form at the interface (Rice and Wang's measure), so a positive one strengthens it and a negative one embrittles it. This is ideal brittle parting, with no plasticity, and it matters only as far as the guest gathers there. r²SCAN relaxed 11 of the potential's forms on the faces. Some places that would also draw an added Mo atom out of the perfect crystal aren't counted for an added guest. The two materials stay joined at the cell's second interface.", "lab_check": "This sort missed its lab check, of the sign of a guest's effect on adhesion. With the guest in the lowest form that counted on either face, r²SCAN (in some cases r²SCAN+rVV10) had the right sign in 12 of 13 cases where it lowers a measured adhesion, and in 6 of 11 where it raises one (3 of 11 before we found values on oxides' faces unsound, and stopped counting them). With the guest kept on the wire's face those were 9 of 13 and 9 of 11. Most of the measurements are loose, and a bare face can be far more reactive than a real one.", "doubts": ["Some of these results are doubtful; see the notes after them."], "with_the_guest_on_the_face_of_the_wire": {"form": "in place of Mo, 0.2 Å beneath the outermost plane of the face of Mo", "r²SCAN": {"site_without_the_guest": {"neighbours": "8 Mo at a mean 2.81 Å"}, "guest_to_neighbours_A": {"Mo": [2.52, 2.63, 2.64, 2.67, 2.7, 2.94, 3.03, 3.06]}, "largest_move_of_the_host_A": 0.17, "guest_Bader_charge_e": -0.84, "change_in_work_function_eV": 0.0, "segregation_energy_eV": -1.01}, "change_in_work_of_separation_eV_per_guest": {"r²SCAN": -0.41, "PBEsol": -0.33, "RPBE": -0.41}}, "with_the_guest_on_the_face_of_the_other_material": {"form": "added, 0.9 Å beyond the outermost plane of the face of TiN", "r²SCAN": {"guest_to_neighbours_A": {"N": [1.91, 1.91, 1.92], "Ti": [2.58, 2.61, 2.63]}, "largest_move_of_the_host_A": 0.17, "guest_Bader_charge_e": 1.0, "change_in_work_function_eV": -1.42}}, "notes_on_the_results": {"doubts": ["So its faces are metastable, and the value of a guest that disturbs them is unsure by up to about 1.4 eV."]}}, "structure": {"about": "The lowest form at the interface, relaxed in r²SCAN, in Å, from the guest outwards. The interface is normal to z.", "cell": [[7.276, 2.573, 0.0], [-1.819, 12.863, 0.0], [-0.276, -3.55, 21.373]], "atoms": "Ru 0.00 0.00 0.00; Mo -0.96 2.49 0.00; Mo -2.72 -0.06 -0.02; Mo 0.90 1.22 -2.27; Mo 0.00 -1.53 2.26; Mo -0.92 -1.36 -2.25; Mo 0.97 -2.61 -0.01; Mo 2.79 -0.03 -0.03; Mo 1.40 1.02 2.28; Mo -1.51 1.02 2.22; Mo 1.78 2.46 -0.01; Mo -1.73 -2.56 -0.04; Mo -1.83 1.20 -2.25; Mo 1.79 -1.33 -2.23; N -0.05 0.21 3.56; Mo -2.95 -1.53 2.29; Mo 2.95 -1.52 2.30; Mo -0.01 3.62 2.25; Mo -0.04 3.77 -2.25; Mo 3.62 1.21 -2.25; Mo -3.71 2.45 0.00; Mo 3.65 -2.61 -0.03; N -1.44 -2.33 3.56; N 1.49 -2.31 3.56; Mo 0.00 -0.07 -4.50; Mo -0.02 -3.91 -2.28; N 2.88 0.23 3.58; N -2.95 0.20 3.57; N 1.42 2.76 3.56; N -1.49 2.76 3.54; Mo -1.35 -4.10 2.29; Mo 1.67 -4.11 2.30; Ti 1.47 -0.62 4.83; Mo 0.81 5.02 -0.01; Ti -1.46 -0.62 4.83; Mo 2.86 3.61 2.26; Mo 2.70 3.77 -2.24; Mo -2.90 3.64 2.25; Mo -0.92 2.49 -4.46; Mo -2.77 3.77 -2.25; Ti -0.04 1.93 4.82; Mo -2.72 -0.08 -4.48; Mo 2.72 -0.07 -4.51; Mo 2.70 -3.92 -2.26; Mo 0.87 -2.63 -4.49; Mo -2.75 -3.91 -2.27; Mo -0.95 -5.23 -0.07; Mo -1.93 5.03 -0.02; Mo 1.82 2.49 -4.47; Mo 1.74 -5.26 -0.07; Mo -1.84 -2.64 -4.52; Ti 0.08 -3.16 4.81; Ti 2.89 1.94 4.84; Ti -2.96 1.93 4.82; N 0.17 -4.86 3.53; N 0.03 -1.47 6.03; Mo -3.65 2.48 -4.44; N 1.43 1.09 6.04; Mo 3.58 -2.63 -4.48; N -1.49 1.08 6.04; N -0.02 5.37 3.53; Ti -2.86 -3.17 4.82; Ti 3.03 -3.16 4.78; N -2.81 -4.87 3.55; Ti 1.39 4.50 4.80; Ti -1.54 4.51 4.76; Mo 1.49 6.22 2.25; Mo 0.88 5.06 -4.43; N 3.17 -4.88 3.52; Mo -0.95 6.34 -2.26; N -2.91 -1.48 6.04; N 2.97 -1.47 6.01; Mo 0.89 1.24 -6.75; Mo -0.96 -5.21 -4.47; Mo 1.77 6.34 -2.26; Mo -0.94 -1.34 -6.80; Mo -1.86 5.07 -4.44; Mo 0.38 -6.63 2.27; N -0.07 3.65 6.00; N 2.89 5.35 3.54; Mo 1.78 -5.21 -4.47; Mo -1.82 1.22 -6.75; Mo -1.86 -6.51 -2.26; Mo 1.81 -1.36 -6.80; Ti -0.02 0.22 7.32; N -1.36 -4.05 5.99; N 1.60 -4.05 5.96; Mo -2.58 -6.65 2.29; Ti -1.29 -5.73 4.76; N 2.86 3.65 6.02; N -3.00 3.65 5.98; Ti 1.67 -5.75 4.74; Mo -0.01 3.76 -6.66; Ti 1.53 -2.35 7.23; Ti -1.42 -2.35 7.26; Mo 3.62 1.23 -6.76; Mo -0.01 -3.95 -6.73; Ti 2.92 0.22 7.30; Ti -2.95 0.22 7.32; Ti 1.40 2.80 7.30; Ti -1.53 2.79 7.28; Mo 2.62 7.60 -0.04; Mo -2.74 3.77 -6.64; Mo 2.71 3.77 -6.66; Mo 2.71 -3.95 -6.72; Mo -2.72 -3.95 -6.76; N -1.13 -7.47 3.52; N 1.47 -0.63 8.54; N -1.47 -0.63 8.57; Ti 0.15 -4.91 7.21; N 1.34 6.23 5.96; N -0.06 1.94 8.57; N 0.22 -6.62 5.95; Ti -4.47 2.79 7.25; Ti -0.13 5.37 7.23; N 0.08 -3.20 8.47; Mo 0.13 0.03 -9.07; Ti -2.80 -4.93 7.21; Mo -0.92 6.38 -6.62; N -2.98 1.94 8.53; N 2.88 1.94 8.57; Mo 2.69 7.64 -4.46; Ti 3.10 -4.91 7.20; N -2.73 -6.62 5.95; Mo 2.75 -0.13 -8.91; Mo 1.80 6.36 -6.65; Mo 0.82 -2.72 -8.96; Mo -2.59 0.00 -9.10; Mo -1.85 -2.71 -8.90; Mo -1.03 2.65 -9.07; N 3.02 -3.20 8.44; N -2.87 -3.20 8.51; Mo 1.86 2.58 -9.05; N 1.35 4.53 8.48; N -1.59 4.53 8.44; Ti 0.04 -1.50 9.74; Mo -3.74 2.40 -8.84; Mo -3.67 6.36 -6.69; Ti 1.43 1.10 9.78; Ti -2.66 -8.33 4.75; Ti -1.53 1.09 9.84; Mo 3.53 -2.81 -9.02; Mo 0.88 5.05 -8.85; Ti 2.98 -1.52 9.72; N -1.30 -5.77 8.41; Mo -1.75 5.16 -8.76; N 1.64 -5.76 8.41; Ti -2.92 -1.46 9.80; Ti -0.14 3.70 9.67; Ti -1.23 -7.49 7.21; Mo -0.98 -5.33 -9.01; N -1.15 1.07 -10.42; Ti -1.36 -4.08 9.68; N 1.74 1.04 -10.41; Ti 1.60 -4.07 9.67; N 0.38 -1.41 -10.56; Ti -3.06 3.72 9.64; Ti 2.81 3.69 9.73; N -2.55 -1.47 -10.52; N 0.40 3.65 -10.34; N 3.35 -1.35 -10.56; N -0.97 -3.85 -10.50; N 1.98 -3.78 -10.40; N -2.79 3.87 -10.20; N 3.26 3.61 -10.37; Ti 0.18 -6.58 9.62; Mo 0.02 7.54 -8.98; Ti -2.74 -6.61 9.64; Mo 2.85 7.53 -8.94; Ti 3.10 -6.57 9.61; N -2.70 -8.33 8.41; N 1.49 6.54 -10.31; N -1.38 6.54 -10.35; N -4.24 6.51 -10.40"}, "run_times": ["relaxations with the learned potential PET-MAD, which propose the guest's sites, 3 runs (128 to 174 atoms): 114 to 286 s each on 16 vCPUs (AMD EPYC, Intel Xeon).", "r²SCAN relaxation, 14 runs (128 to 174 atoms): 151 to 1,069 s each on 8 vCPUs (AMD EPYC, Intel Xeon).", "r²SCAN single point, with a search for lower electronic states, in the DFT code, 2 runs (128 to 174 atoms): 35 to 81 s each on one H200.", "r²SCAN single point, with a search for lower electronic states, in the DFT code, 10 runs (128 to 174 atoms): 690 to 2,997 s each on 16 vCPUs (AMD EPYC, Intel Xeon).", "PBEsol stresses of the perfect crystal, for its lattice, in the DFT code (1 atoms): 5 s on 16 vCPUs (AMD EPYC).", "PBEsol single point, with a search for lower electronic states, in the DFT code, 2 runs (128 atoms): 269 to 272 s each on 16 vCPUs (AMD EPYC).", "RPBE stresses of the perfect crystal, for its lattice, in the DFT code (1 atoms): 4 s on 16 vCPUs (AMD EPYC).", "RPBE single point, with a search for lower electronic states, in the DFT code, 2 runs (128 atoms): 164 to 766 s each on 16 vCPUs (AMD EPYC, Intel Xeon).", "PBEsol single point, with a search for lower electronic states, in the DFT code, 4 runs (174 to 175 atoms): 30 to 40 s each on one H100.", "PBEsol single point, with a search for lower electronic states, in the DFT code, 2 runs (174 atoms): 30 to 34 s each on one H200.", "RPBE single point, with a search for lower electronic states, in the DFT code, 4 runs (174 to 175 atoms): 26 to 51 s each on one H100.", "RPBE single point, with a search for lower electronic states, in the DFT code, 2 runs (174 atoms): 33 to 40 s each on one H200.", "r²SCAN relaxation (174 atoms): 18 s on one H200.", "r²SCAN relaxation, 14 runs (174 to 175 atoms): 21 to 44 s each on one H100.", "r²SCAN single point, with a search for lower electronic states, in the DFT code, 3 runs (174 to 175 atoms): 89 to 102 s each on one H100."]}